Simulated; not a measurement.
{"formula": "C14H18Br4GeN2", "space_group": "C2/m", "property": "Bader charges", "method": {"name": "r²SCAN+rVV10, with Bader's analysis of the density", "program": "our DFT code", "known_error": "In our tests on over 100 crystals, our DFT code's and VASP's mean charges of an element differed by 0.01 e in the median, and by about 0.3 e at most, in perchlorates, where our DFT code's match a calculation with all the electrons."}, "notes": ["Sites are numbered by element in the order of the structure's list, and are given only where an element's atoms differ by 0.05 e or more.", "A Bader charge is not an oxidation state: in a salt it's usually smaller, and in an alloy it also counts how the atoms share the space.", "Our own script averages the atoms' charges, and gives any maximum of the density on a bond between two like atoms of a non-metal or metalloid to those atoms.", "The remaining notes are on the crystal's structure and ground state.", "In a crystal of molecules, the gap in r²SCAN+rVV10 was typically 35 to 45% narrower than by G₀W₀ in our tests."], "structure": {"cell": {"a": 16.232, "b": 7.216, "c": 8.077, "beta": 113.18}, "sites": [["N", "4i", 0.1296, 0, 0.9988], ["H", "4i", 0.0792, 0, 0.7211], ["H", "4i", 0.1656, 0, 0.5466], ["H", "4i", 0.1885, 0, 0.276], ["H", "4i", 0.344, 0, 0.4501], ["H", "4i", 0.3658, 0, 0.9975], ["H", "8j", 0.0915, 0.3787, 0.6475], ["H", "8j", 0.2311, 0.3784, 0.3559], ["Ge", "2a", 0, 0, 0], ["C", "4i", 0.1399, 0, 0.8425], ["C", "4i", 0.2014, 0, 0.1544], ["C", "4i", 0.224, 0, 0.8353], ["C", "4i", 0.2315, 0, 0.6568], ["C", "4i", 0.2883, 0, 0.1612], ["C", "4i", 0.2989, 0, 0.9979], ["C", "4i", 0.3661, 0, 0.3391], ["Br", "8j", 0.0454, 0.2426, 0.2315]], "relaxed_in": "r²SCAN+rVV10", "starting_structure": "a measured one from the Crystallography Open Database"}, "values": {"mean_charges_e": {"N": -1.39, "H": 0.06, "Ge": 1.72, "C": 0.14, "Br": -0.51}, "charges_of_unlike_sites_e": {"H1": 0.11, "H2": 0.04, "H3": 0.1, "H4": 0.03, "H5": 0.11, "H6": 0.05, "H7": 0.04, "C1": 0.5, "C2": 0.5, "C3": 0.03, "C4": -0.03, "C5": 0.02, "C6": -0.03, "C7": -0.02}, "mean_basin_volumes_Å3": {"N": 12.4, "H": 6.4, "Ge": 9.8, "C": 10.0, "Br": 35.6}}, "ground_state": {"method": "r²SCAN+rVV10", "program": "our DFT code", "energy_above_hull_meV_per_atom": 139, "magnetic_order": "none"}, "run_times": {"this_property": ["Our DFT code, r²SCAN+rVV10 single point with Bader charges (39 atoms, 96 k-points): 20 s on 16 vCPUs (AMD EPYC)."]}}